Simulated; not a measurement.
{"material": "amorphous In₈₀Al₁₃Zn₇ oxide", "nominal_atomic_percent": {"Al": 5.27, "In": 32.45, "O": 59.43, "Zn": 2.84}, "how_its_cells_were_made": "The learned potential PET-MAD-S 1.6 cooled 6 melts of about 101 atoms (starting temperature 2900 to 3400 K) at 71 to 190 K/ps, with its pressure corrected to DFT's, to 45% of their starting temperature, and then to 300 K in a few ps. VASP, in r²SCAN+rVV10 without spin, then relaxed each glass's atoms and volume at 0 K. Springs kept the hot anions from pairing. So fast a quench leaves more disorder than a real glass has, and the composition may really crystallise or unmix.", "cell": "Number 1 of 6. One cell's values scatter about the glass's.", "atoms_in_the_cell": {"Al": 5, "In": 33, "O": 60, "Zn": 3}, "structure": {"method": "A learned potential's quench, last relaxed in r²SCAN+rVV10 by our DFT code.", "cubic_cell_side_angstrom": 10.917, "positions_angstrom": {"Al": [[6.68, 8.67, 1.04], [0.43, 8.55, 2.0], [10.16, 3.09, 0.11], [3.16, 2.65, 1.78], [6.99, 1.13, 10.03]], "In": [[4.94, 4.2, 9.92], [4.04, 10.23, 5.65], [10.5, 3.83, 6.54], [5.91, 0.5, 2.46], [9.4, 0.18, 2.1], [4.12, 10.75, 10.61], [7.35, 3.29, 1.57], [8.4, 8.63, 3.61], [2.4, 0.05, 2.82], [2.32, 5.66, 0.78], [9.38, 9.46, 10.17], [4.53, 7.52, 9.27], [2.83, 4.82, 7.0], [0.02, 2.82, 3.37], [10.71, 5.71, 9.31], [7.33, 9.58, 7.11], [9.95, 1.07, 8.28], [10.8, 10.51, 5.31], [7.6, 6.82, 9.22], [5.48, 6.71, 6.26], [2.04, 7.83, 6.63], [3.4, 5.29, 3.81], [5.04, 1.48, 7.81], [4.34, 8.46, 2.94], [9.68, 7.45, 6.84], [0.41, 6.05, 3.98], [5.15, 2.89, 4.88], [1.26, 8.65, 10.01], [7.42, 3.97, 7.6], [9.46, 5.74, 1.29], [8.32, 5.02, 4.4], [2.01, 2.79, 9.43], [8.02, 1.39, 5.06]], "O": [[5.26, 9.67, 1.23], [2.15, 8.95, 2.55], [8.67, 4.06, 0.08], [10.01, 1.11, 4.06], [1.15, 3.46, 5.16], [4.12, 6.5, 2.26], [4.39, 10.53, 3.62], [6.94, 1.36, 0.85], [4.42, 8.09, 5.03], [7.01, 5.37, 5.92], [0.76, 7.3, 8.38], [8.53, 0.43, 9.62], [9.24, 3.02, 7.97], [0.18, 10.09, 8.91], [6.65, 7.9, 2.64], [9.05, 5.75, 8.04], [2.94, 9.56, 7.26], [8.65, 8.58, 8.4], [8.98, 3.24, 5.19], [6.66, 2.3, 3.49], [4.4, 4.76, 5.56], [10.34, 9.59, 3.28], [3.66, 6.69, 7.47], [10.14, 7.26, 2.67], [0.67, 1.14, 6.96], [3.28, 8.94, 10.13], [2.93, 3.52, 0.28], [3.75, 3.42, 8.3], [9.72, 2.16, 1.57], [10.03, 5.77, 5.57], [0.14, 2.08, 9.91], [6.21, 5.34, 8.67], [5.86, 10.79, 6.49], [6.09, 7.96, 7.9], [1.63, 1.92, 2.37], [2.03, 6.18, 5.3], [1.72, 5.07, 2.66], [3.91, 1.06, 1.4], [1.04, 7.32, 0.68], [3.95, 3.32, 3.2], [6.26, 7.41, 10.8], [3.87, 1.59, 6.0], [10.03, 4.62, 3.03], [3.07, 0.96, 9.14], [5.77, 0.03, 9.39], [7.58, 5.28, 2.46], [8.08, 8.19, 5.6], [8.18, 9.55, 0.97], [0.23, 8.52, 5.83], [6.37, 2.59, 9.19], [1.07, 4.34, 8.07], [9.31, 7.02, 10.54], [1.93, 0.01, 4.84], [7.67, 10.68, 3.48], [0.0, 9.76, 0.73], [6.52, 2.46, 6.4], [3.63, 5.9, 10.15], [8.93, 0.07, 6.5], [5.64, 4.24, 0.9], [0.28, 4.63, 0.12]], "Zn": [[5.93, 6.02, 1.6], [1.8, 10.85, 8.05], [2.0, 1.81, 5.65]]}}, "density": {"method": "The volume that VASP's r²SCAN+rVV10 gave after the learned potential's quench.", "known_error": "It was 4% from the measured density (root mean square) in 45 oxide glasses and dense films.", "g_per_cm3": 6.48}, "thermal_conductivity": {"method": "Calculated by the harmonic theory of Allen and Feldman, in r²SCAN+rVV10 without spin, by our plane-wave PAW DFT code. That relaxed the cell's atoms again at its volume, to 0.003 eV/Å, and found its force constants by perturbation theory, at 500 eV and Γ. They were interpolated to 4×4×4 wavevectors, with the long-ranged forces of the Born charges. A mode's diffusivity sums its couplings to the others by the heat flux, and we gave that sum's delta function a Gaussian's standard deviation of 1 meV, which is four spacings of the lower half of the modes. The modes have Bose–Einstein statistics, and the structure is frozen at every temperature. Anharmonicity, the long free paths of sound waves, any electrons' heat and a film's interfaces are left out.", "known_error": "It usually reads low, and it failed its check on films. For about 55 bulk oxide glasses at room temperature, it gave a median 0.8 of the measured value, and 0.65 to 1.1 for eight in ten. About a quarter of those were measured as diffusivities, which we multiplied by our own heat capacities. For 19 oxide and nitride films the median was 0.8 too, but that range was 0.5 to 1.6, and it predicted the changes between one laboratory's films no better than assuming none. In–Zn and In–Ga–Zn oxides read 0.45 to 0.75, and no oxide of Hf or Zr could be checked. Other temperatures are nearly unchecked, and the cold values can be much lower still, as Si₃N₄'s was at 100 K.", "at_300_k_w_per_m_k": 0.749, "along_x_y_and_z_at_300_k_w_per_m_k": [0.773, 0.744, 0.731], "by_temperature_w_per_m_k": {"100 K": 0.426, "150 K": 0.555, "200 K": 0.645, "250 K": 0.706, "300 K": 0.749, "400 K": 0.801, "500 K": 0.829, "600 K": 0.845}}, "dielectric_response": {"method": "Perturbation theory in r²SCAN+rVV10 by our DFT code, on a shifted 2×2×2 mesh, with the ions' part from the harmonic modes at Γ. One soft mode can dominate that part in a cell.", "known_error": "These weren't themselves checked against measurements. In 356 oxide cells both constants were a median 2% above those of a method in VASP, whose static constant erred by about 25% against measured oxides. That one was 1.6 to 1.8 times too high for five of nine films with much La or Zr, and only 0.4 to 0.6 of the four highest measured constants, those of Nb₂O₅, SrTa₂O₆, LaLuO₃ and a bismuth borate.", "electronic_dielectric_constant": 4.32, "static_dielectric_constant": 15.9, "mean_born_charges_e": {"Al": 2.78, "In": 3.24, "O": -2.12, "Zn": 2.1}}, "notes_on_the_results": {"remarks": ["1 of the 6 melts showed Bragg peaks at first, and ended amorphous only when cooled again, faster."]}, "run_times": ["r²SCAN+rVV10 relaxation, perturbation theory with a field and Allen–Feldman sums in our DFT code (101 atoms): 724 s on 16 vCPUs (AMD EPYC)."]}